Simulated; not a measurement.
{"formula": "Ga2Se2S", "space_group": "Cc", "property": "Seebeck coefficient against doping and temperature", "of": {"carriers": "holes"}, "method": {"name": "Boltzmann equation at a constant relaxation time, on r²SCAN's bands with spin–orbit coupling", "program": "The DFT code and BoltzTraP2 26.3.1", "known_error": "In our only tests with gaps over 1 eV in r²SCAN, on three oxides and TiCoSb, whose gaps reach 2.2 eV, it fell short of all 14 measured coefficients, typically by a third."}, "notes": ["BoltzTraP2 interpolated the bands from 221 k-points that symmetry leaves distinct, and misses further points near the edges by about 1 meV.", "Each mass is that of one parabolic band with as many holes and the same conductivity or Seebeck coefficient.", "The values without an axis are for grains of all orientations side by side. In so low a symmetry the axes are the conductivity's principal ones, which are found anew at each doping and temperature.", "While one sign of carrier conducts, the coefficient depends on how the relaxation time changes with energy, and not on its length. The second set of values has scattering in proportion to the density of states, which in doped crystals missed measurements by more, nearly always falling short, and sometimes had the wrong sign.", "The highest power factor is sought among the dopings of 10¹⁷ to 10²¹ per cm³ that give the coefficient the carriers' own sign, and leave the Fermi level within 0.5 eV of the gap.", "Doping only moves the Fermi level in the static crystal's bands, which is crude at 10²¹ per cm³. Phonon drag and polarons are left out, and whether the crystal can be so doped or so heated isn't calculated.", "The remaining notes are on the crystal's structure and ground state.", "The gap in r²SCAN is typically 20 to 30% too narrow, by our tests."], "caution": "Some of these results are doubtful; see the notes after them.", "structure": {"cell": {"a": 11.568, "b": 6.802, "c": 7.22, "beta": 120.88}, "sites": [["Ga", "4a", 0, 0.061, 0], ["Ga", "4a", 0.1659, 0.4024, 0.4962], ["Se", "4a", 0.0278, 0.4108, 0.1043], ["Se", "4a", 0.209, 0.0944, 0.6601], ["S", "4a", 0.3668, 0.4253, 0.1241]], "relaxed_in": "r²SCAN", "starting_structure": "a calculated one from the Open Quantum Materials Database"}, "values": {"net_doping_per_cm3": [1e+18, 1e+19, 1e+20, 1e+21], "seebeck_coefficient_microvolt_per_K": {"300 K": [593, 396, 204, 70], "600 K": [686, 488, 293, 121], "900 K": [733, 535, 338, 150]}, "seebeck_coefficient_with_scattering_by_density_of_states_microvolt_per_K": {"300 K": [539, 342, 155, 23], "600 K": [634, 436, 242, 96], "900 K": [695, 500, 305, 139]}, "seebeck_coefficient_by_axis_microvolt_per_K": {"best conducting": {"300 K": [595, 397, 207, 80], "600 K": [695, 497, 303, 132], "900 K": [743, 545, 348, 158]}, "second": {"300 K": [581, 383, 189, 18], "600 K": [645, 446, 248, 55], "900 K": [680, 482, 284, 88]}, "third": {"300 K": [604, 407, 213, 34], "600 K": [665, 466, 268, 71], "900 K": [695, 497, 299, 99]}}, "conductivity_over_relaxation_time_1e18_per_ohm_m_s": {"300 K": [0.023, 0.23, 2.2, 15], "600 K": [0.018, 0.17, 1.7, 14], "900 K": [0.015, 0.15, 1.4, 13]}, "conductivity_over_relaxation_time_by_axis_1e18_per_ohm_m_s": {"best conducting": {"300 K": [0.052, 0.52, 4.9, 37], "600 K": [0.042, 0.42, 4.1, 35], "900 K": [0.037, 0.37, 3.6, 33]}, "second": {"300 K": [0.011, 0.11, 1.0, 5.1], "600 K": [0.0069, 0.068, 0.65, 3.7], "900 K": [0.0046, 0.046, 0.44, 2.9]}, "third": {"300 K": [0.0051, 0.051, 0.5, 3.4], "600 K": [0.0038, 0.038, 0.37, 2.5], "900 K": [0.0028, 0.028, 0.27, 1.9]}}, "undoped_seebeck_coefficient_microvolt_per_K": {"900 K": -667}, "undoped_seebeck_coefficient_with_scattering_by_density_of_states_microvolt_per_K": {"900 K": -883}, "undoped_seebeck_coefficient_by_axis_microvolt_per_K": {"best conducting": {"900 K": -512}, "second": {"900 K": -767}, "third": {"900 K": -876}}, "undoped_conductivity_over_relaxation_time_1e18_per_ohm_m_s": {"900 K": 0.00032}, "undoped_conductivity_over_relaxation_time_by_axis_1e18_per_ohm_m_s": {"best conducting": {"900 K": 0.00047}, "second": {"900 K": 0.00028}, "third": {"900 K": 0.00022}}, "undoped_carriers_of_each_sign_per_cm3": {"900 K": 2900000000000000.0}, "fermi_level_below_the_valence_band_top_eV": {"300 K": [-0.12, -0.06, 0.01, 0.13], "600 K": [-0.29, -0.17, -0.05, 0.11], "900 K": [-0.49, -0.31, -0.13, 0.08]}, "conductivity_mass_in_electron_masses": {"300 K": [1.2, 1.3, 1.3, 1.8], "600 K": [1.6, 1.6, 1.7, 2.0], "900 K": [1.9, 1.9, 2.0, 2.2]}, "seebeck_mass_in_electron_masses": {"300 K": [2.2, 2.2, 2.1, 2.4], "600 K": [2.2, 2.2, 2.2, 2.3], "900 K": [2.1, 2.1, 2.1, 2.0]}, "highest_power_factor_over_relaxation_time_1e10_W_per_m_K2_s": {"300 K": 9.6, "600 K": 22, "900 K": 29}, "doping_at_that_power_factor_per_cm3": {"300 K": 2e+20, "600 K": 6e+20, "900 K": 7e+20}, "seebeck_coefficient_at_that_power_factor_microvolt_per_K": {"300 K": 156, "600 K": 160, "900 K": 177}, "gap_of_these_bands_eV": 1.62}, "ground_state": {"method": "r²SCAN", "program": "dft", "energy_above_hull_meV_per_atom": 8, "magnetic_order": "none"}, "notes_on_the_results": {"notes": ["The bands have a gap of 1.62 eV, against a gap of 1.63 eV without spin–orbit coupling.", "Within 0.3 eV of their top, the valence bands have maxima at Γ (one valley).", "The undoped values hang on the gap, and the coefficient above all on the assumption that electrons and holes have the same relaxation time. At 900 K they hold only for a perfect crystal, since a real one's defects can outnumber so few carriers. At 900 K the coefficient can be tens of μV/K off, since the sums count no state over 18 kT from the Fermi level. At 300 and 600 K the gap is too wide for the sums to give them."]}, "run_times": {"this_property": ["r²SCAN+SOC single point with band energies, 4 runs (10 atoms, 48 k-points): from 9 s (bands at 5 k-points) to 2.0 min (bands at 144 k-points) on 16 vCPUs, summing to 2.7 min.", "BoltzTraP2, band interpolation and Boltzmann transport (10 atoms, 12 bands, 221 irreducible k-points): 21 s on 4 vCPUs (AMD EPYC).", "BoltzTraP2, band interpolation and search for valleys (10 atoms, 12 bands, 221 irreducible k-points): 13 s on 4 vCPUs (AMD EPYC).", "Together these used 46 vCPU-minutes."]}}